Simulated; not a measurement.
{"formula": "Hf4InC2Bi", "space_group": "P-6m2", "property": "electric field gradients and quadrupole couplings", "method": {"name": "r²SCAN", "program": "dft", "known_error": "In our tests on 74 crystals, 83 quadrupole couplings of various elements lay typically 10% from the measured ones, and within 25% four times in five, though small ones can be far off."}, "notes": ["The gradients are for atoms at rest. Vzz is the tensor's principal value of largest size. A coupling is the size of eQVzz/h, for the isotope's tabulated quadrupole moment Q (Stone, IAEA, INDC(NDS)-0833, 2021, and for Bi arXiv:2503.19488). A site's number counts its element's sites in the structure's order. The gradients are calculated with harder PAW data than usual, which can change the gradients at elements other than Bi by about a tenth.", "Spin–orbit coupling is left out, which can move the gradients at and beside Hf, In and Bi. In our tests it moved some heavy elements' by next to nothing, and Bi's in Bi₂Se₃ by over half."], "caution": "Some of these results are doubtful; see the notes after them.", "structure": {"cell": {"a": 3.371, "c": 14.504}, "sites": [["Hf", "2g", 0, 0, 0.3344], ["Hf", "2h", "1/3", "2/3", 0.1693], ["In", "1a", 0, 0, 0], ["C", "2i", "2/3", "1/3", 0.2523], ["Bi", "1d", "1/3", "2/3", 0.5]], "relaxed_in": "r²SCAN", "starting_structure": "a calculated one from the Open Quantum Materials Database"}, "values": {"sites": {"Hf1": {"Vzz_1e21_V_per_m2": 10.5, "asymmetry": 0.0, "isotope": "177Hf", "quadrupole_coupling_size_MHz": 856, "highest_NQR_line_MHz": 183}, "Hf2": {"Vzz_1e21_V_per_m2": 9.17, "asymmetry": 0.0, "isotope": "177Hf", "quadrupole_coupling_size_MHz": 747, "highest_NQR_line_MHz": 160}, "In": {"Vzz_1e21_V_per_m2": -28.5, "asymmetry": 0.0, "isotope": "115In", "quadrupole_coupling_size_MHz": 531, "highest_NQR_line_MHz": 88.5}, "C": {"Vzz_1e21_V_per_m2": 0.14, "asymmetry": 0.0}, "Bi": {"Vzz_1e21_V_per_m2": -43.8, "asymmetry": 0.0, "Vzz_axis": "along c", "isotope": "209Bi", "quadrupole_coupling_size_MHz": 447, "highest_NQR_line_MHz": 74.5}}}, "ground_state": {"method": "r²SCAN", "program": "dft", "energy_above_hull_meV_per_atom": 34, "magnetic_order": "none"}, "notes_on_the_results": {"notes": ["By Löwdin's projections, Bi's p orbital along the axis of Vzz holds 1.31 electrons, and the two across it 1.09 each on average. These counts move charge from anions to cations, so they compare only between sites with like neighbours, and to about 0.03 electron. In our tests such counts followed large changes of a gradient, but not always those of about 10%.", "At Hf1, Hf2, In and C, a coarser mesh of k-points may change the gradient by up to a quarter, or by 0.04 × 10²¹ V/m² where it is small."]}, "run_times": {"this_property": ["r²SCAN single point with electric field gradients (8 atoms, 3,456 k-points, 800 eV cutoff): 63 s on 16 vCPUs (AMD EPYC).", "r²SCAN single point with electric field gradients (8 atoms, 1,805 k-points, 800 eV cutoff): 2.0 min on 4 vCPUs (AMD EPYC).", "r²SCAN single point (8 atoms, 900 k-points): 47 s on 4 vCPUs (AMD EPYC).", "Together these used 28 vCPU-minutes."]}}